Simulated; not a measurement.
{"formula": "ZnWO4", "space_group": "P2/c", "property": "the elastic constants, and the bulk, shear and Young's moduli", "method": {"name": "small strains, starting from the crystal as relaxed in optB86b-vdW", "program": "VASP 6.6.1", "run_in": "optB86b-vdW", "as_run": ["VASP strained the relaxed crystal, in optB86b-vdW."], "in_general": "The cell is strained slightly along each independent direction, its atoms are relaxed, and the elastic constants are read from the stresses, in the ground state's own method and magnetic order. The moduli are Hill's means for a dense polycrystal at 0 K. They say how a perfect crystal gives at first, and nothing of when it yields or breaks. Our DFT code, VASP or ABINIT gives the forces and stresses, and our own scripts fit the constants to them. Outside our DFT code they also relax the atoms, and they correct VASP's stress for its cutoff."}, "notes": ["VASP strained the relaxed crystal, in optB86b-vdW."], "structure": {"cell": {"a": 4.687, "b": 5.748, "c": 4.937, "beta": 90.59}, "sites": [["Zn", "2e", 0, 0.1792, 0.25], ["W", "2f", 0.5, 0.6816, 0.25], ["O", "4g", 0.2435, 0.1235, 0.5969], ["O", "4g", 0.2826, 0.3948, 0.0643]], "relaxed_in": "optB86b-vdW", "starting_structure": "a measured one from the Crystallography Open Database"}, "values": {"bulk_modulus_in_GPa": 152, "shear_modulus_in_GPa": 54, "Young's_modulus_in_GPa": 144}, "notes_on_the_results": {"notes": ["Elastic constants in GPa (atoms relaxed under strains of about 1%, x along a and y in the plane of a and b): C₁₁ = 223, C₁₂ = 107, C₁₃ = 117, C₂₂ = 205, C₂₃ = 114, C₃₃ = 281, C₄₄ = 66.5, C₅₅ = 69.0, C₆₆ = 27.2, C₁₅ = 12.7, C₂₅ = 11.1, C₃₅ = 8.4, C₄₆ = −3.0.", "A polycrystal, by Hill's mean: bulk modulus 152 GPa, shear modulus 53.5 GPa, Young's modulus 144 GPa, Poisson's ratio 0.34."]}, "run_times": {"this_calculation": ["The learned potential PET-OMat, finite-difference Hessian to precondition DFT's relaxation, 9 runs (12 atoms): 8 to 12 s each on 4 vCPUs, summing to 92 s.", "VASP, optB86b-vdW relaxation in a fixed cell for the elastic constants, 9 runs (12 atoms, 150 k-points): from 2.7 min (2 steps) to 14 min (5 steps) on 16 vCPUs, summing to 63 min.", "Together these used 17 vCPU-hours."]}}